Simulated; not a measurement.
{"formula": "ZnVSF5", "space_group": "P-1", "property": "electric field gradients and quadrupole couplings", "method": {"name": "r²SCAN+U (U = 1 eV on V)", "program": "dft", "known_error": "In our tests on 74 crystals, none a known magnet or with a U, 83 quadrupole couplings lay typically 10% from the measured ones, but small ones can be far off, and in four salts with nearly degenerate d orbitals Fe's Mössbauer splittings were mostly 1.6 to 3 times too large."}, "notes": ["The gradients are for atoms at rest. Vzz is the tensor's principal value of largest size. A coupling is the size of eQVzz/h, for the isotope's tabulated quadrupole moment Q (Stone, IAEA, INDC(NDS)-0833, 2021). A site's number counts its element's sites in the structure's order.", "The gradients are those of the magnetic state, whose order, uneven filling of the orbitals or slight distortion can give a site a gradient or an asymmetry that the structure's symmetry forbids. Where it makes a site's atoms differ, the largest is given. An NQR line leaves out the hyperfine field of that order, which would split it.", "The remaining notes are on the crystal's structure and ground state.", "In our tests on five chlorides and bromides, the gap in r²SCAN with a U was up to 1.5 eV too narrow. We have tested no fluoride, whose gap may be several eV too narrow.", "r²SCAN+U can choose the wrong magnetic order, or give one to a crystal that really has none."], "caution": "The crystal's structure or ground state is in some doubt; see the notes after the results.", "structure": {"cell": {"a": 6.135, "b": 6.297, "c": 8.873, "alpha": 91.7, "beta": 103.85, "gamma": 108.62}, "sites": [["Zn", "2i", 0.1105, 0.5315, 0.2301], ["V", "1a", 0, 0, 0], ["V", "1e", 0.5, 0.5, 0], ["S", "2i", 0.1612, 0.5937, 0.4927], ["F", "2i", -0.0406, 0.8146, 0.8256], ["F", "2i", 0.2273, 0.5583, 0.8823], ["F", "2i", 0.1359, 0.8245, 0.1296], ["F", "2i", 0.305, 0.1757, -0.0154], ["F", "2i", 0.4155, 0.5606, 0.1859]], "relaxed_in": "r²SCAN+U (U = 1 eV on V)", "starting_structure": "a calculated one from the Alexandria database"}, "values": {"sites": {"Zn": {"Vzz_1e21_V_per_m2": 4.07, "asymmetry": 0.16, "isotope": "67Zn", "quadrupole_coupling_size_MHz": 12.0, "highest_NQR_line_MHz": 3.58}, "V1": {"Vzz_1e21_V_per_m2": 9.56, "asymmetry": 0.3, "Vzz_axis": "at 36° to its shortest bond (to F)", "isotope": "51V", "quadrupole_coupling_size_MHz": 12.0, "highest_NQR_line_MHz": 2.55}, "V2": {"Vzz_1e21_V_per_m2": -7.26, "asymmetry": 0.32, "Vzz_axis": "at 78° to its shortest bond (to F)", "isotope": "51V", "quadrupole_coupling_size_MHz": 9.12, "highest_NQR_line_MHz": 1.94}, "S": {"Vzz_1e21_V_per_m2": 17.2, "asymmetry": 0.8, "isotope": "33S", "quadrupole_coupling_size_MHz": 28.8, "highest_NQR_line_MHz": 15.9}, "F1": {"Vzz_1e21_V_per_m2": 8.93, "asymmetry": 0.4}, "F2": {"Vzz_1e21_V_per_m2": 10.8, "asymmetry": 0.28}, "F3": {"Vzz_1e21_V_per_m2": 10.7, "asymmetry": 0.25}, "F4": {"Vzz_1e21_V_per_m2": 9.96, "asymmetry": 0.17}, "F5": {"Vzz_1e21_V_per_m2": 9.66, "asymmetry": 0.57}}}, "ground_state": {"method": "r²SCAN+U", "program": "dft", "energy_above_hull_meV_per_atom": 133, "magnetic_order": "antiferromagnetic"}, "notes_on_the_results": {"notes": ["By Löwdin's projections, V1's d orbitals hold 2.91 electrons, and dxy + dx²−y² − (dxz + dyz)/2 − dz² is +0.63, with z along the axis of Vzz; V2's d orbitals hold 3.04 electrons, and dxy + dx²−y² − (dxz + dyz)/2 − dz² is −0.67, with z along the axis of Vzz. These counts move charge from anions to cations, so they compare only between sites with like neighbours, and to about 0.03 electron. A positive imbalance makes Vzz more positive, but uneven p orbitals, which aren't counted, often outweigh it.", "The remaining notes are on the crystal's structure and ground state.", "The crystal's relaxation moved far from the starting structure.", "The electrons with a U may settle in several states, and this is the lowest that a search found in this cell."]}, "run_times": {"this_property": ["r²SCAN+U single point with electric field gradients (32 atoms, 96 k-points, spin-polarised): 2.8 min on 16 vCPUs (AMD EPYC).", "r²SCAN+U single point (32 atoms, 96 k-points, spin-polarised): 4.0 min on 16 vCPUs (AMD EPYC).", "Together these used 1.8 vCPU-hours."]}}